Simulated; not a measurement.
{"formula": "K3Pr2AcO6", "space_group": "C2/m", "property": "band gap", "method": {"name": "HSE06, without phonons or spin–orbit coupling, but for the values that name the coupling", "program": "our DFT code"}, "notes": ["Real 4f levels can lie within the gap, and absorb light below it.", "Coordinates of k are in the reciprocal axes of the conventional cell.", "The remaining notes are on the crystal's structure and ground state.", "Pr is calculated as trivalent, with its 4f electrons held in the core, so their moment and levels are left out. Its PAW file is pslibrary's, regenerated with an added f projector that was set by agreement with VASP.", "Pr's filled 4f level can really lie above the anions' bands, and narrow the gap greatly. Pr₂O₃'s measured optical gap is 3.9 eV (quoted by Boust et al., arXiv:2110.00400), while in our test HSE06 gave 5.3 with Pr's 4f shell frozen.", "The ground state's values with spin–orbit coupling are our DFT code's without it, plus the changes that VASP finds in r²SCAN, since our DFT code can't add it with our PAW files that hold 4f electrons in the core."], "caution": "The crystal's structure or ground state is in some doubt; see the notes after the results.", "values": {"band_gap_eV": 5.01, "gap_type": "indirect, but nearly direct", "valence_top_at": "Γ", "conduction_bottom_at": "zone-boundary point k = (0, 1, 0)", "least_direct_gap_eV": 5.04, "least_direct_gap_at": "Γ", "band_gap_with_spin_orbit_eV": 4.89, "least_direct_gap_with_spin_orbit_eV": 4.89}, "structure": {"cell": {"a": 6.454, "b": 11.181, "c": 6.616, "beta": 108.95}, "sites": [["K", "2a", 0, 0, 0], ["K", "4g", 0, 0.3305, 0], ["Pr", "4h", 0, 0.1665, 0.5], ["Ac", "2d", 0, 0.5, 0.5], ["O", "4i", 0.2223, 0, 0.696], ["O", "8j", 0.2365, 0.3286, 0.6953]], "relaxed_in": "r²SCAN", "starting_structure": "a calculated one from the Alexandria database"}, "ground_state": {"method": "r²SCAN", "program": "our DFT code", "energy_above_hull_meV_per_atom": 3, "band_gap_eV": 4.01, "band_gap_with_spin_orbit_eV": 3.89, "magnetic_order_without_4f_moments": "none"}, "notes_on_the_results": {"notes": ["The gap with spin–orbit coupling is HSE06's, less the 0.12 eV that the coupling takes from the gap in VASP's r²SCAN on this structure. That is only an estimate, and may be too wide, since VASP's band edges weren't searched for. The least direct gap with it is estimated in the same way. The coupling can't be added in our DFT code, since our PAW files with 4f electrons in the core are only scalar-relativistic.", "The remaining notes are on the crystal's structure and ground state.", "The ground state's band edges weren't searched for again with spin–orbit coupling, so its gap with that may be too wide."], "on_the_method": {"known_error": "In our tests on crystals other than halides to which it gave 4 to 6 eV, HSE06 missed 14 measured band gaps by 0.4 eV on average, nearly always too narrow, and 28 edges of absorption by as much, either way."}}, "run_times": {"this_property": ["Our DFT code, HSE06 single point with band energies (12 atoms, 3×3×3 k-mesh, bands at 6 k-points): 2.2 min on 16 vCPUs (Intel Xeon)."]}}